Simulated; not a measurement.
{"formula": "CsPdF3", "space_group": "Pm-3m", "property": "relaxed structure and formation energy", "method": {"name": "r²SCAN", "program": "dft", "known_error": "On oxides and halides in our tests, it missed measured formation enthalpies by 0.07 eV per atom and volumes by 1% on average. Its competing phases and elements may have used any of our builds. Put on one zero, their energies agreed within 0.13 meV per atom in nine of ten, but about one magnetic run in fifty ended in another state."}, "notes": ["A learned potential took the relaxation's first steps, and DFT finished it. No distortion of lower symmetry was looked for, except any that an order of spins or orbitals brings, so the crystal may be unstable against one.", "The hull is built from a list of measured and predicted phases of these elements, in the same method. Most of those were relaxed by a learned potential and then loosely by DFT, which in a few left the potential's cell as it was.", "In our tests the cohesive energies of 22 transition metals missed by 0.4 eV per atom on average, and a compound carries its elements' errors in proportion.", "The formation energy is relative to bcc Cs, fcc Pd (ferromagnetic in r²SCAN, unlike the real metal; the moments lower that metal by about 10 meV per Pd atom) and F₂ molecules.", "The relaxed crystal is itself among the listed phases, one from the Materials Project.", "Its gap is called direct or indirect in the zone of the magnetic cell, which is twice as large as the crystal's primitive cell and folds its bands.", "r²SCAN can choose the wrong magnetic order, or give one to a crystal that really has none."], "caution": "Some of these results are doubtful; see the notes after them.", "values": {"formation_energy_eV_per_atom": -2.143, "energy_above_hull_meV_per_atom": 0, "cohesive_energy_eV_per_atom": 3.63, "band_gap_eV": 1.9, "gap_is_direct": false, "least_direct_gap_eV": 2.11, "density_g_per_cm3": 5.9, "volume_Å3_per_atom": 16.69, "magnetic_order": "antiferromagnetic", "kind_of_order_is_decided_in_this_method": true, "net_moment_μB_per_formula_unit": 0.0, "dimensions_of_bonding": 3, "is_polar": false, "nearest_neighbours_Å": {"Pd–F": 2.18, "Cs–F": 3.09}, "neighbours": {"Cs": "12 F at 3.09 Å [CsF₁₂ cuboctahedron]", "Pd": "6 F at 2.18 Å [PdF₆ octahedron]", "F": "2 Pd at 2.18 Å (180° apart) and 4 Cs at 3.09 Å"}, "shortest_distances_of_other_pairs_Å": {"Cs–Pd": 3.78}, "lowest_mixture_of_other_formulas": [{"formula": "Cs2PdF6", "space_group": "Fm-3m", "share_of_atoms": 0.9, "formation_energy_eV_per_atom": -2.358, "structure_is_from": "the Materials Project"}, {"formula": "Pd", "share_of_atoms": 0.1}], "energy_above_that_mixture_meV_per_atom": -21}, "structure": {"cell": {"a": 4.37}, "sites": [["Cs", "1a", 0, 0, 0], ["Pd", "1b", 0.5, 0.5, 0.5], ["F", "3c", 0, 0.5, 0.5]], "relaxed_in": "r²SCAN", "before_relaxation": {"source": "a calculated one from the Open Quantum Materials Database", "space_group": "Pm-3m", "cell": {"a": 4.274}, "sites": [["Cs", "1a", 0, 0, 0], ["Pd", "1b", 0.5, 0.5, 0.5], ["F", "3c", 0, 0.5, 0.5]]}}, "notes_on_the_results": {"notes": ["Through its 6 F, Pd shares corners with 6 Pd (Pd–F–Pd 180°). That count leaves out Cs.", "Estimates put some other structures of this formula higher. They rest partly on a stored DFT result in the DFT code's r²SCAN+rVV10, shifted by a fit to the scale of the DFT code's r²SCAN, and partly on a structure that a learned potential relaxed, and DFT didn't. The nearest are in space groups R-3m and P6_3/mmc, and are estimated to lie about 85 and 100 meV per atom higher.", "Without a U, the gap in r²SCAN of a compound with moments on an open d shell can be several times too narrow."]}, "run_times": {"relaxation_and_ground_state": ["The learned potential PET-MAD, first guess at the structure, which DFT may not use (5 atoms): 14 s on 4 vCPUs (Intel Xeon).", "r²SCAN single point, 9 runs: from 4 s (5 atoms, 500 k-points, light settings) to 11 s (10 atoms, 216 k-points, spin-polarised, light settings) on 4 vCPUs (Intel Xeon), summing to 66 s.", "r²SCAN relaxation, 2 runs (spin-polarised): 10 s (10 atoms, 4×4×4 k-mesh, 4 steps) and 11 s (5 atoms, 500 k-points, 5 steps) on 4 vCPUs (Intel Xeon).", "r²SCAN single point with band energies, 2 runs (10 atoms, 6×6×6 k-mesh, spin-polarised): 23 s (bands at 21 k-points) and 26 s (bands at 32 k-points) on 4 vCPUs (Intel Xeon).", "Together these used 10 vCPU-minutes."]}}